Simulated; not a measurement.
{"formula": "In4SbAs3", "space_group": "P-43m", "property": "pair of antisites", "of": {"defect": "As and Sb on each other's sites", "charge": 0}, "method": {"name": "r²SCAN+rVV10 supercell, relaxed in a fixed cell", "program": "dft", "known_error": "It wasn't checked against measurement; in seven tests a larger cell changed it by up to 0.34 eV, and may change it by more where the two atoms aren't neighbours or leave their sites."}, "notes": ["Two nearby atoms of unlike elements, from among As, In and Sb, were exchanged in a supercell of 48 atoms that repeats every 10.7 Å, and all atoms were relaxed in the fixed cell.", "The values leave out spin–orbit coupling."], "caution": "Some of these results are doubtful; see the notes after them.", "structure": {"cell": {"a": 6.195}, "sites": [["In", "4e", 0.2582, 0.2582, 0.2582], ["Sb", "1a", 0, 0, 0], ["As", "3c", 0, 0.5, 0.5]], "relaxed_in": "r²SCAN+rVV10", "starting_structure": "an ordered model of a disordered alloy, made by putting other elements into a structure from the Materials Project or the Crystallography Open Database and relaxing it with the learned potential PET-OMat"}, "values": {"energy_to_exchange_two_nearby_atoms_eV": -0.14}, "ground_state": {"method": "r²SCAN+rVV10", "program": "dft", "energy_above_hull_meV_per_atom": 18, "magnetic_order": "none"}, "notes_on_the_results": {"notes": ["The cheapest pair is As–Sb (4.38 Å), whose exchange takes −0.14 eV. Since that is below zero, the crystal is lower with some atoms exchanged than in this order.", "The mean distance to the atoms that were nearest to each site goes from 2.65 to 2.80 Å with Sb on As's site (4 In) and from 2.77 to 2.63 Å with As on Sb's site (4 In).", "A learned potential (PET-OMat) gave DFT its first guess, and found no other low minimum by pushing the atoms around this pair, leaving aside any in which it goes back. Further pairs were relaxed only with that potential, which puts In–Sb (2.77 Å) and As–In (2.65 Å) higher, though it can misrank them.", "The remaining notes are on the crystal's structure and ground state.", "The ground state's bands, in r²SCAN+rVV10, touch or overlap only slightly, and that functional can close a real gap."]}, "run_times": {"this_property": ["The learned potential PET-OMat, relaxations of a supercell with an antisite pair (48 atoms, 3 defect positions): 17 s on 16 vCPUs (AMD EPYC).", "r²SCAN+rVV10 relaxation in a fixed cell, 2 runs (48 atoms, 16 k-points): 56 s (5 steps) and 61 s (4 steps) on 16 vCPUs (AMD EPYC).", "r²SCAN+rVV10 single point, 2 runs (8 atoms): 17 s (96 k-points) and 61 s (882 k-points) on 4 vCPUs (AMD EPYC).", "r²SCAN+rVV10 single point (48 atoms, 147 k-points): 5.3 min on 16 vCPUs (AMD EPYC).", "Together these used 2.1 vCPU-hours.", "Its runs, timed or not, include those on the perfect crystal."]}}